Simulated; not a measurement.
{"formula": "Ba2Ag3Zn", "space_group": "Fmmm", "property": "relaxed structure and formation energy", "method": {"name": "r²SCAN", "program": "dft", "known_error": "On alloys and other crystals with few anions or none in our tests, it missed measured formation enthalpies by 0.05 eV per atom and volumes by 1.5% on average. Its competing phases and elements may have used any of our builds. Put on one zero, their energies agreed within 0.13 meV per atom in nine of ten, but about one magnetic run in fifty ended in another state."}, "notes": ["A learned potential took the relaxation's first steps, and DFT finished it. No distortion of lower symmetry was looked for, except any that an order of spins or orbitals brings, so the crystal may be unstable against one.", "The hull is built from a list of measured and predicted phases of these elements, in the same method. Most of those were relaxed by a learned potential and then loosely by DFT, which in a few left the potential's cell as it was.", "In our tests the cohesive energies of 22 transition metals missed by 0.4 eV per atom on average, and a compound carries its elements' errors in proportion.", "The states at the Fermi level are averaged over about 0.1 eV.", "A label such as Ba1 counts that element's sites, in the structure's order.", "The formation energy is relative to bcc Ba, fcc Ag and hcp Zn.", "Our list of phases has no other structure of this formula, so none was compared."], "values": {"formation_energy_eV_per_atom": -0.267, "energy_above_hull_meV_per_atom": 12, "cohesive_energy_eV_per_atom": 2.63, "band_gap_eV": 0.0, "states_at_fermi_level_per_eV_per_atom": 0.68, "unenhanced_sommerfeld_coefficient_mJ_per_K2_per_mol_of_atoms": 1.59, "density_g_per_cm3": 6.24, "volume_Å3_per_atom": 29.41, "magnetic_order": "none", "dimensions_of_bonding": 3, "is_polar": false, "nearest_neighbours_Å": {"Ag–Zn": 2.67, "Ba–Ag": 3.52}, "neighbours": {"Ba1": "8 Ag (4 at 3.52 and 4 at 3.53 Å) and 4 Zn at 3.55 Å", "Ba2": "10 Ag (4 at 3.53 and 6 at 3.60 Å) and 2 Zn at 3.56 Å", "Ag1": "1 Zn at 2.68 Å, 2 Ag at 2.83 Å and 6 Ba (4 at 3.52 and 2 at 3.60 Å)", "Ag2": "1 Zn at 2.67 Å, 2 Ag at 2.82 and 2.83 Å and 6 Ba (4 at 3.53 and 2 at 3.60 Å)", "Zn": "3 Ag (2 at 2.67 and 1 at 2.68 Å) and 6 Ba (4 at 3.55 and 2 at 3.56 Å)"}, "lowest_mixture_of_other_formulas": [{"formula": "BaAg2", "space_group": "P6/mmm", "share_of_atoms": 0.6, "formation_energy_eV_per_atom": -0.291, "structure_is_from": "the Materials Project"}, {"formula": "BaAg", "space_group": "Pnma", "share_of_atoms": 0.2, "formation_energy_eV_per_atom": -0.267, "structure_is_from": "the Materials Project"}, {"formula": "BaZn5", "space_group": "Cmcm", "share_of_atoms": 0.2, "formation_energy_eV_per_atom": -0.26, "structure_is_from": "the Materials Project"}], "energy_above_that_mixture_meV_per_atom": 12}, "structure": {"cell": {"a": 8.98, "b": 9.52, "c": 16.514}, "sites": [["Ba", "8f", 0.25, 0.25, 0.25], ["Ba", "8g", 0.2474, 0, 0], ["Ag", "8i", 0, 0, 0.1712], ["Ag", "16m", 0, 0.2426, 0.4146], ["Zn", "8i", 0, 0, 0.3335]], "relaxed_in": "r²SCAN", "before_relaxation": {"source": "a calculated one from the Alexandria database", "space_group": "Fmmm", "cell": {"a": 8.922, "b": 9.715, "c": 16.707}, "sites": [["Ba", "8f", 0.25, 0.25, 0.25], ["Ba", "8g", 0.247, 0, 0], ["Ag", "8i", 0, 0, 0.1708], ["Ag", "16m", 0, 0.243, 0.4143], ["Zn", "8i", 0, 0, 0.334]]}}, "notes_on_the_results": {"notes": ["The BaAg₂ in the mixture lies 7 meV per atom below a measured form, which is in space group Imma (COD 2009180).", "The relaxed crystal is itself among the listed phases, one from Alexandria.", "No lower state came from starting with parallel or opposed spins."]}, "run_times": {"relaxation_and_ground_state": ["The learned potential PET-MAD, first guess at the structure, which DFT may not use (12 atoms): 10 s on 4 vCPUs (AMD EPYC).", "r²SCAN single point, 4 runs (12 atoms): from 15 s (128 k-points, light settings) to 27 s (32 k-points, spin-polarised) on 4 vCPUs (AMD EPYC), summing to 75 s.", "r²SCAN single point, 9 runs: from 10 s (12 atoms, 256 k-points) to 39 s (24 atoms, 64 k-points, spin-polarised, light settings) on 16 vCPUs (AMD EPYC), summing to 2.8 min.", "r²SCAN relaxation (12 atoms, 128 k-points, 4 steps): 13 s on 16 vCPUs (AMD EPYC).", "r²SCAN single point with band energies (12 atoms, 128 k-points, bands at 110 k-points): 19 s on 16 vCPUs (AMD EPYC).", "Together these used 58 vCPU-minutes."]}}